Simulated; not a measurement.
{"formula": "La2Co4InGe3", "space_group": "P-4m2", "property": "orbital make-up of the electronic states", "method": {"name": "r²SCAN, with Löwdin's projections of the states", "program": "our DFT code", "known_error": "In our tests on 61 crystals, our DFT code and VASP agreed within 0.05 eV on a centre and 1 point on a share nine times in ten, but another choice of orbitals often changes a share by 10 to 60% of itself, and typically moves a centre by 0.1 eV, or by 0.3 for an early metal's d and 0.7 for a metal's p."}, "notes": ["Our DFT code projects the states on free atoms' orbitals, made orthogonal by Löwdin's method, and our own script averages over energy, so counts and shares are approximate.", "A shell's centre is the mean energy of the middle 80% of its filled states, over all its element's atoms, and its marks are the means around their 10% and 90% points. Its count includes its share of the bonds, so a formally empty shell has one too.", "Energies are from the Fermi level, and states are counted down to −12 eV, or −17 for La 5d, In 5s, In 5p, Ge 4s and Ge 4p. A shell may have gaps between its marks, so its centre is a mean and needn't be a level. Weight in a distant band can pull a mark far out, and the centre too.", "Densities of states are of both spins, and are converged to about 5%, except beside narrow peaks and in dips. Those at the Fermi level are averaged over about 0.1 eV, so beside a steep edge they take in its tail.", "The rest of the states lies in shells that aren't named, such as most elements' outer s, or in no orbital, as between the atoms. Most metals' empty p shells aren't projected on, so their neighbours' counts and shares take in part of that weight.", "The d shell of La is wide enough to take in part of the neighbours' states, so its weight in the filled states and at the Fermi level can be too high.", "The f shell of La is empty in the free atom, so its count is mixed in from other states, and its weight in the filled states and at the Fermi level depends much on the projection.", "These states are calculated without spin–orbit coupling, which would split In 5p.", "The remaining notes are on the crystal's structure and ground state.", "r²SCAN puts the magnetic metals Cr, Fe and Co too low in energy beside many of their compounds, so one that has been made can seem unstable, most of all where that element is among its competing phases.", "r²SCAN can give a metal moments that are too large, or that the real one lacks, and can choose the wrong order."], "values": {"filled_shells": {"La 5d": {"electrons_per_atom": 2.3, "centre_eV": -2.51, "lower_mark_eV": -7.5, "upper_mark_eV": -0.4}, "La 4f": {"electrons_per_atom": 0.2, "centre_eV": -1.6, "lower_mark_eV": -4.5, "upper_mark_eV": -0.2}, "Co 3d": {"electrons_per_atom": 7.8, "centre_eV": -2.2, "lower_mark_eV": -3.7, "upper_mark_eV": -0.8}, "In 5s": {"electrons_per_atom": 1.2, "centre_eV": -5.99, "lower_mark_eV": -9.5, "upper_mark_eV": -1.9}, "In 5p": {"electrons_per_atom": 2.2, "centre_eV": -3.46, "lower_mark_eV": -9.8, "upper_mark_eV": -0.6}, "Ge 4s": {"electrons_per_atom": 1.4, "centre_eV": -8.91, "lower_mark_eV": -10.1, "upper_mark_eV": -4.6}, "Ge 4p": {"electrons_per_atom": 3.1, "centre_eV": -3.09, "lower_mark_eV": -5.7, "upper_mark_eV": -0.9}}, "states_at_the_fermi_level_per_eV_per_atom": 0.55, "mean_states_per_eV_per_atom_in_ranges_from_the_fermi_level": {"−1.5 to 0 eV": 0.94, "−0.3 to 0 eV": 0.54, "0 to 0.3 eV": 0.52, "0 to 1.5 eV": 0.64}, "shares_at_the_fermi_level_percent": {"Co 3d": 40, "La 5d": 24, "Ge 4p": 16, "In 5p": 5, "La 4f": 3, "Ge 4s": 2, "In 5s": 1, "the rest": 9}, "states_at_the_fermi_level_per_eV_per_atom_of_its_element": {"La 5d": 0.65, "La 4f": 0.093, "Co 3d": 0.55, "In 5s": 0.056, "In 5p": 0.26, "Ge 4s": 0.038, "Ge 4p": 0.3}}, "structure": {"cell": {"a": 4.195, "c": 10.456}, "sites": [["La", "2g", 0, 0.5, 0.2342], ["Co", "1a", 0, 0, 0], ["Co", "1b", 0.5, 0.5, 0], ["Co", "2g", 0, 0.5, 0.6446], ["In", "1c", 0.5, 0.5, 0.5], ["Ge", "1d", 0, 0, 0.5], ["Ge", "2g", 0, 0.5, 0.8815]], "relaxed_in": "r²SCAN", "starting_structure": "a guess, made by putting other elements into a known structure and scaling its cell"}, "ground_state": {"method": "r²SCAN", "program": "our DFT code", "energy_above_hull_meV_per_atom": 137, "magnetic_order": "ferrimagnetic"}, "notes_on_the_results": {"notes": ["Within 1.5 eV of the Fermi level the density of states, per eV and atom and averaged over about 0.1 eV, is highest (1.59) at −1.45 eV. Within 1.5 eV of the Fermi level it is lowest (0.29) at the upper end of that range.", "The remaining notes are on the crystal's structure and ground state.", "Its opposed Co moments are equal, as in an antiferromagnet, and it counts as ferrimagnetic only because no symmetry relates their sites."]}, "run_times": {"this_property": ["Our DFT code, r²SCAN single point with density of states (10 atoms, 324 k-points, 1,792-point k-mesh for the density of states, spin-polarised): 2.6 min on 16 vCPUs (AMD EPYC)."]}}